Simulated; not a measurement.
{"formula": "BaSb2O6", "space_group": "P-31m", "property": "point defect", "of": {"defect": "Mo on Sb's site"}, "method": {"name": "r²SCAN supercell at one k-point, searched from several starting structures in PBEsol, relaxed in VASP, given its energies by single points in our DFT code, corrected for its size, and set against HSE06's band edges", "program": "VASP 6.6.1 for the supercells' structures, with our DFT code for their energies, our DFT code for the band edges and the permittivity, our DFT code for the search for higher spins, and pydefect 0.10.1 for the correction", "known_error": "Twenty donors' levels were 0.15 eV from measured ones on average, but the seven deeper than 0.1 eV were 0.4 off and the worst 1.4; formation energies were 0.5 eV off for Schottky and Frenkel pairs, nearly all in halides, and a like calculation of neutral oxygen vacancies was 0.8 eV off. All those tests but the oxygen vacancies' had VASP's energies for the supercells, and not our DFT code's. For those energies the cells weren't relaxed again in our DFT code, which would usually change the energies only slightly. A capture's relaxation and emission peak are more sensitive to that."}, "notes": ["Charges from +1 to −1 were calculated, in a supercell of 72 atoms whose images lie 10.6 Å apart. There, at one mean-value k-point, away from Γ, VASP relaxed nine defect structures with PBEsol, and then, with r²SCAN, the best at each charge that the defect held. A relaxation stops, often at its first step in the second functional, once it is predicted to gain under 4 meV more in the first or 8 meV in the second, and that gain is counted. One that runs out of steps may have up to 50 meV left. The size correction (after Kumagai and Oba) uses a static permittivity of 7.7 to 10.1 by axis.", "Where Mo has a partly filled d or f shell, its levels are less sure, since r²SCAN misplaces such a shell.", "The remaining notes are on the crystal's structure and ground state.", "The gap in r²SCAN is typically 20 to 30% too narrow, by our tests."], "caution": "Some of these results are doubtful; see the notes after them.", "structure": {"cell": {"a": 5.323, "c": 5.808}, "sites": [["Ba", "1a", 0, 0, 0], ["Sb", "2d", "1/3", "2/3", 0.5], ["O", "6k", 0.3851, 0, 0.6928]], "relaxed_in": "r²SCAN", "starting_structure": "a measured one from the Crystallography Open Database"}, "values": {"host_band_gap_eV": 4.83, "stable_charges": [1, 0, -1], "transition_levels": [{"charges": "+1/0", "above_valence_band_eV": 3.04, "below_conduction_band_eV": 1.79}, {"charges": "0/-1", "above_valence_band_eV": 4.59, "below_conduction_band_eV": 0.23}], "formation_energy_with_fermi_level_at_valence_band_top_eV": {"+1": -2.02, "0": 1.02, "-1": 5.61}, "formation_energy_with_fermi_level_in_mid_gap_eV": 0.39, "growth_for_these_energies": {"favours_the_defect": "most", "chemical_potentials_from_elements_at_0_K_eV": {"Mo": -4.04, "Sb": -1.66}, "in_equilibrium_with": ["solid SbO₂ from the Materials Project", "solid BaMoO₄ from the Materials Project"]}, "unpaired_electrons": {"+1": 0, "0": 1, "-1": 2}, "capture_of_a_carrier": {"charge_before": 0, "captures": "hole", "zero_phonon_line_eV": 3.04, "relaxation_energy_eV": 0.88, "mean_phonon_energy_meV": 71, "huang_rhys_factor": 12.4, "classical_barrier_to_nonradiative_capture_eV": 1.34, "emission_peak_if_radiative_eV": 2.16, "emission_width_at_300_K_eV": 0.63}}, "ground_state": {"method": "r²SCAN", "program": "our DFT code", "energy_above_hull_meV_per_atom": 0, "magnetic_order": "none"}, "notes_on_the_results": {"notes": ["Aligned by the mean electrostatic potential, HSE06's valence-band top lies 0.80 eV below r²SCAN's, and its conduction-band bottom 0.31 eV above r²SCAN's, whose gap is 3.72 eV with the supercell's settings. These values leave out spin–orbit coupling, which hardly changes the ground state's gap. Unless it is said below, a deep level stays put while those edges move, so its depth changes by that edge's shift.", "The formation energies and levels are from single points in our DFT code with r²SCAN, at the same k-point, on the structures that VASP relaxed: the perfect cell's and the defect's at charges of +1, 0 and −1. The elements' energies are our DFT code's too, as the chemical potentials are. The structures, the spins, the orbitals that decide which states count and the relaxation that follows a capture are VASP's. So are r²SCAN's own gap and band edges above, and the energy by which the perfect crystal traps a carrier, which therefore compares only roughly with the energies here.", "At a charge of +1, it has 6 O at 1.93 Å, where Sb had 6 O at 2.00 Å. At a charge of 0, with one unpaired electron and 87% of the atoms' spin on one Mo, it has 6 O at 1.97 Å, where Sb had 6 O at 2.00 Å. At a charge of −1, with two unpaired electrons and 87% of the atoms' spin on one Mo, it has 6 O at 1.99 to 2.09 Å, where Sb had 6 O at 2.00 Å.", "Where a closed shell's last filled and first empty orbitals lay close in energy and were at least partly localised, our DFT code relaxed it in r²SCAN both without spin and as a triplet. For the charge of −1, where they lay 0.43 eV apart, the triplet was then relaxed in VASP too, and there it lies 0.34 eV lower than the closed shell, and so takes its place. No state with opposed spins and no net moment was sought.", "At a charge of 0 the defect can capture a hole from the valence-band top, which frees 3.04 eV. The atoms then move, by 2.4 amu^½ Å in mass-weighted distance, and give 0.88 eV to phonons, so the emission peaks at 2.16 eV. Of that relaxation, 0.42 eV is the correction for the cell's size, mostly for the ions' polarisation beyond it. The motion and its forces are only those within the cell. By the forces that set off that motion, the phonons' mean energy is 71 meV, and so the Huang–Rhys factor is 12. That makes the band 0.59 eV wide at half its height in the cold, and 0.63 eV at 300 K. The two states' parabolas cross 1.3 eV up, which is the classical barrier to capture without light. Any error in HSE06's gap passes into these energies. Stiff modes rule the phonons' mean energy, so the Huang–Rhys factor is a lower bound. This isn't the light of a transition within Mo's own d or f shells, which wasn't calculated. The hole is taken from its band's edge, though by this method it first traps itself in this crystal, by 1.00 eV, which would lower the zero-phonon line by as much. In our tests in GaN, this method's emission peaks were 0.15 to 0.9 eV too low.", "O₂ is taken as no richer than at 1000 K and 1 bar, and all else is at 0 K. With the Fermi level less than 2.02 eV above the valence-band top its energy is below zero, so it would form until it had pushed the Fermi level back.", "The level (0/−1) lies inside r²SCAN's own conduction band, and would leave the gap if it moved with that edge to HSE06's. Each charge's spin was chosen at a k-point that splits degenerate levels, and in PBEsol unless another came close there or a triplet was run as above, so a higher one may be the true one. Only the nearest neighbours are listed, so longer bonds may be left out. HSE06 often makes so wide a gap too narrow, by a few tenths of an eV or, in the widest, by over 2 eV, so levels may lie further from one edge or both than is given, and one just inside the true gap may be missed. The edges' error also passes into the formation energies of charged states, and of those with a shallow or localised carrier.", "The remaining notes are on the crystal's structure and ground state.", "Learned potentials relaxed some other structures of this formula and put them higher, and DFT didn't calculate them, so one may still be lower."]}, "run_times": {"this_property": ["Our DFT code, r²SCAN single point, 5 runs: from 6 s (9 atoms, 81 k-points) to 2.3 min (72 atoms, 1 k-point, spin-polarised, charged cell) on 4 vCPUs, summing to 5.4 min.", "Our DFT code, HSE06 single point with band energies (9 atoms, 4×4×4 k-mesh, bands at 2 k-points): 26 s on 16 vCPUs (AMD EPYC).", "Our DFT code, r²SCAN single point with band energies (9 atoms, 180 k-points, bands at 4 k-points): 10 s on 4 vCPUs (AMD EPYC).", "Our DFT code, r²SCAN DFPT Γ-point phonons, permittivity and Born charges with their ground state (9 atoms, 81 k-points, further k-points of its own for the field's response): 18 s on 16 vCPUs (AMD EPYC).", "pydefect, finite-size charge corrections, 13 runs: 2 to 4 s each on 4 vCPUs (AMD EPYC), summing to 41 s.", "Our DFT code, r²SCAN relaxation of a supercell's atoms, to compare its spins, 2 runs (72 atoms, 1 k-point): 73 s (4 steps) and 5.2 min (spin-polarised, 8 steps) on 4 vCPUs (Intel Xeon).", "Its runs, timed or not, include those on the perfect crystal, and any on an element, but not those behind its hull of competing phases."]}}